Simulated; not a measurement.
{"title": "The resistivity that dilute O adds to Ti5Si3", "method": "Plane-wave PAW DFT in our DFT code, at 570 eV with a Fermi–Dirac smearing of 0.1 eV. In a small cell of 96 sites, r²SCAN relaxed each defect from one or more shaken starts with no symmetry, and the lowest end was searched for lower electronic and magnetic states in each functional but LAK, which is run without spin, and only where r²SCAN finds no moment. A moment that gains under 0.01 eV is dropped. That form, and up to two within 0.2 eV of it, were then relaxed with their symmetry held in a large cell of 192 sites at the crystal's own lattice, which chose between them. The resistivity is that of a lone defect in the infinite metal, to all orders in the large cell's self-consistent potential (on 3×3×3 k-points), and is averaged over its equivalent sites and orientations. One at.% is one defect for each 100 of the crystal's atoms. At the Ti site 4d, a separate search in that small cell began with the guest in holes beside the empty site, or in the place of an unlike neighbour that had moved onto it. A few of its lowest new ends were further starts, and were ranked in the large cell too. One is taken if it's lower by about 0.02 eV or more. At the Ti site 4d, a lower form of another sort, with the guest well off that site or a host atom off its own, is given separately, as a pair. Its gain is from the final runs, while the energies of the next lowest ends are the relaxations', so the two can differ. PBEsol, RPBE and LAK take the same structure, scaled to their own volume of the crystal. It's the cold, dilute limit, with no phonons, clusters or Kondo effect, and with no spin–orbit coupling unless that is named.", "our tests": "In our r²SCAN tests on about ten symmetric defects in six good metals, a denser mesh or a smearing of 0.04 eV changed the resistivity by at most 2%, and a cell of half the size by at most 4% (or 5% for one very weak scatterer). On 28 impurities' places, about twice as many fresh starts of the same kinds found nothing lower by more than about 0.01 eV, but other kinds of start often did. The functionals' spread is no bound on the error. Every guest between the sites also had a separate search, which began with it in a host atom's place. That found a lower form for about one in twelve, all in compounds, and their records give that form or tell of it. About half of all the guests between the sites also had a wider search in VASP, which led to a form lower than ours for about 4% of them, so some of the rest probably have one too. Where H, B, C, N, O, F, P, S, Cl or Ar stands for a host atom, it was also searched from farther off that site. That found a lower form or pair at about one site in five, as their records say. Other guests had that search only in a few roomy hosts. About 600 of the searched sites also had a wider search in VASP, which led to a still lower form or pair at about 4% of them, so some of the rest probably have one too.", "lab check": "This method passed its lab check on elemental metals. The main method differed from the measured residual resistivities of 67 solutes and vacancies, in 12 elemental metals, by 30% on average, where our limit for passing is 35%. The 6 vacancies were off by a factor of 1.6 on average (5 too high), and the 12 solutes in cobalt by a factor of 1.6 on average (11 too low). The worst was a magnetic solute, too low by a factor of 4.9 in r²SCAN, but within a quarter in three other functionals. The main method differed from 6 less certain values, among them Ru's only two, by a factor of 2.3 on average. We found no measurement for Rh, Ir or a compound.", "host": {"formula": "Ti5Si3", "structure": "Mn5Si3 type", "space group": "P6_3/mcm (193)", "a, b and c in r²SCAN, Å": [7.444, 7.444, 5.115]}, "defects": [{"defect": "O between the sites", "the added resistivity in the dilute limit, in µΩ·cm per at.%, as a mean over directions": {"r²SCAN": 12.4, "PBEsol": 12.6, "RPBE": 12.6, "LAK": 12.9}, "the methods' range, as % of their mean": 4, "that resistivity along each axis, in r²SCAN": {"a": 15.4, "c": 6.54}, "that resistivity from the small cell, in r²SCAN": {"relaxed": 14.4}, "the relaxed defect, in r²SCAN": {"nearest atoms' distances from it, Å (and those of their sites in the perfect crystal)": ["6 Ti at 2.19 (2.26)"], "largest move of a host atom, Å": 0.07, "swelling of the crystal at a fixed number of sites, Å³, from the stress": -2.8}, "search": {"starts": 7, "of which ended in this form": 3, "next lowest ends, in r²SCAN": [{"eV higher, in the small cell": 3.15, "nearest atoms": {"Si": 1, "Ti": 3}, "shortest distance, Å": 1.75}, {"eV higher, in the small cell": 4.13, "nearest atoms": {"Si": 2, "Ti": 4}, "shortest distance, Å": 1.86}, {"eV higher, in the small cell": 4.32, "nearest atoms": {"Si": 1, "Ti": 2}, "shortest distance, Å": 1.71}]}, "doubts": ["Some of these results are doubtful; see the notes after them."], "notes_on_the_results": {"doubts": ["Defects add very much in this crystal, as they do in semimetals. The value is only the slope at vanishing concentration, with the pure, cold crystal's Fermi level. A whole at.% would shift and blur the bands, and may add far less, as it may at room temperature.", "The small cell's value is 16% higher, so the large one's may not have converged."]}}, {"defect": "O beside a vacancy on the Ti site 4d", "the added resistivity in the dilute limit, in µΩ·cm per at.%, as a mean over directions": {"r²SCAN": 120.0, "PBEsol": 115.0, "RPBE": 119.0, "LAK": 122.0}, "the methods' range, as % of their mean": 6, "that resistivity along each axis, in r²SCAN": {"a": 142.0, "c": 76.2}, "that resistivity from the small cell, in r²SCAN": {"relaxed": 122.0, "with the host's atoms left on their sites": 110.0}, "the relaxed defect, in r²SCAN": {"nearest atoms' distances from it, Å (and those of their sites in the perfect crystal)": ["1 Si at 1.72 (1.49)", "1 Ti at 2.03 (2.00)", "1 Ti at 2.07 (2.33)"], "largest move of a host atom, Å": 0.28, "distance from the site's middle, Å": 1.39, "swelling of the crystal at a fixed number of sites, Å³, from the stress": -1.1}, "search": {"starts": 6, "of which ended in this form": 4, "next lowest ends, in r²SCAN": [{"eV higher, in the small cell": 0.37, "nearest atoms": {"Si": 1, "Ti": 2}, "shortest distance, Å": 1.69}]}, "doubts": ["Some of these results are doubtful; see the notes after them."], "notes_on_the_results": {"doubts": ["Defects add very much in this crystal, as they do in semimetals. The value is only the slope at vanishing concentration, with the pure, cold crystal's Fermi level. A whole at.% would shift and blur the bands, and may add far less, as it may at room temperature.", "In r²SCAN it's only metastable, since the same atoms are 0.21 eV lower as a pair: O at a vacancy of Si, near Si on the Ti site 4d."]}}, {"defect": "O bound to a vacancy on the Ti site 6g", "the added resistivity in the dilute limit, in µΩ·cm per at.%, as a mean over directions": {"r²SCAN": 77.0, "PBEsol": 75.0, "RPBE": 77.4, "LAK": 78.5}, "the methods' range, as % of their mean": 5, "that resistivity along each axis, in r²SCAN": {"a": 96.3, "c": 38.6}, "that resistivity from the small cell, in r²SCAN": {"relaxed": 76.8, "with the host's atoms left on their sites": 74.7}, "the relaxed defect, in r²SCAN": {"nearest atoms' distances from it, Å (and those of their sites in the perfect crystal)": ["1 Ti at 2.06 (2.07)", "2 Ti at 2.13 (2.26)", "2 Ti at 2.17 (2.28)"], "largest move of a host atom, Å": 0.15, "distance from the site's middle, Å": 2.45, "swelling of the crystal at a fixed number of sites, Å³, from the stress": -2.5}, "search": {"starts": 10, "of which ended in this form": 2, "next lowest ends, in r²SCAN": [{"eV higher, in the small cell": 2.41, "nearest atoms": {"Ti": 5}, "shortest distance, Å": 2.03}, {"eV higher, in the small cell": 2.82, "nearest atoms": {"Si": 1, "Ti": 2}, "shortest distance, Å": 1.72}, {"eV higher, in the small cell": 2.9, "nearest atoms": {"Si": 1, "Ti": 2}, "shortest distance, Å": 1.72}]}, "doubts": ["Some of these results are doubtful; see the notes after them."], "notes_on_the_results": {"doubts": ["Defects add very much in this crystal, as they do in semimetals. The value is only the slope at vanishing concentration, with the pure, cold crystal's Fermi level. A whole at.% would shift and blur the bands, and may add far less, as it may at room temperature."]}}, {"defect": "O off the middle of the Si site", "the added resistivity in the dilute limit, in µΩ·cm per at.%, as a mean over directions": {"r²SCAN": 50.9, "PBEsol": 47.8, "RPBE": 50.2, "LAK": 52.6}, "the methods' range, as % of their mean": 10, "that resistivity along each axis, in r²SCAN": {"a": 65.0, "c": 22.7}, "that resistivity from the small cell, in r²SCAN": {"relaxed": 49.8, "with the host's atoms left on their sites": 40.1}, "the relaxed defect, in r²SCAN": {"nearest atoms' distances from it, Å (and those of their sites in the perfect crystal)": ["2 Ti at 1.96 (2.03)", "1 Ti at 2.00 (2.00)"], "largest move of a host atom, Å": 0.15, "distance from the site's middle, Å": 1.06, "swelling of the crystal at a fixed number of sites, Å³, from the stress": -3.2}, "search": {"starts": 7, "of which ended in this form": 6, "next lowest ends, in r²SCAN": [{"eV higher, in the small cell": 0.94, "nearest atoms": {"Ti": 5}, "shortest distance, Å": 1.92}]}, "doubts": ["Some of these results are doubtful; see the notes after them."], "notes_on_the_results": {"doubts": ["Defects add very much in this crystal, as they do in semimetals. The value is only the slope at vanishing concentration, with the pure, cold crystal's Fermi level. A whole at.% would shift and blur the bands, and may add far less, as it may at room temperature.", "In r²SCAN it lies 0.8 eV above two separate defects, O between the sites and a vacancy on the Si site, so it's probably only metastable against parting into those."]}}], "lower pairs": [{"defect": "O at a vacancy of Si, near Si on the Ti site 4d", "the added resistivity in the dilute limit, in µΩ·cm per at.%, as a mean over directions": {"r²SCAN": 121.0, "PBEsol": 115.0, "RPBE": 122.0, "LAK": 125.0}, "the methods' range, as % of their mean": 8, "its energy less that of O beside a vacancy on the Ti site 4d, which has the same atoms, eV": {"r²SCAN": -0.21, "PBEsol": -0.39, "RPBE": -0.23}, "that resistivity along each axis, in r²SCAN": {"a": 143.0, "c": 78.0}, "that resistivity from the small cell, in r²SCAN": {"relaxed": 120.0}, "the relaxed defect, in r²SCAN": {"nearest atoms' distances from it, Å (and those of their sites in the perfect crystal)": ["1 Ti at 1.95 (2.00)", "1 Ti at 1.97 (2.05)", "1 Ti at 2.01 (2.00)"], "largest move of a host atom, Å": 2.67, "distance from the site's middle, Å": 3.28, "its distance from the nearest site, which is Si's, Å": 1.06, "host atoms that moved over 1 Å": ["Si by 2.67 Å, to 0.11 Å from the nearest site, which is Ti's"], "swelling of the crystal at a fixed number of sites, Å³, from the stress": -7.5}, "search": {"starts": 7, "of which ended in this form": 1, "next lowest ends, in r²SCAN": [{"eV higher, in the large cell": 0.25, "nearest atoms": {"Si": 1, "Ti": 2}, "shortest distance, Å": 1.72}]}, "doubts": ["Some of these results are doubtful; see the notes after them."], "notes_on_the_results": {"doubts": ["Defects add very much in this crystal, as they do in semimetals. The value is only the slope at vanishing concentration, with the pure, cold crystal's Fermi level. A whole at.% would shift and blur the bands, and may add far less, as it may at room temperature.", "In r²SCAN it lies 3.0 eV above two separate defects, O between the sites and a vacancy on the Ti site 4d, so it's probably only metastable against parting into those."]}}], "where it sits": {"about": "Each place's energy over the lowest one's, in eV, with any host atom that it replaces returned to the crystal. Vibrations are left out, and this doesn't say how much dissolves. Those of the lower pairs that have a displaced host atom are left out of all this, and can be the lowest near a bound. The energies depend on the host's chemical potentials, and are given at the two outer bounds, where one of its own point defects costs nothing. A compound that forms a second phase first can stop an eV or more short of either. A functional is left out if those defects lack it, or if in it they would form by themselves. A place that is lowest at both bounds is lowest at any composition, and otherwise these don't settle it. The host's own defects that set the bounds are from separate runs, with a smearing of 0.03 eV.", "at the bound that is rich in Ti": {"between the sites": {"r²SCAN": 0.0, "PBEsol": 0.0, "RPBE": 0.0}, "beside a vacancy on the Ti site 4d": {"r²SCAN": 6.52, "PBEsol": 6.53, "RPBE": 5.89}, "bound to a vacancy on the Ti site 6g": {"r²SCAN": 3.92, "PBEsol": 4.03, "RPBE": 3.6}, "off the middle of the Si site": {"r²SCAN": 1.95, "PBEsol": 2.06, "RPBE": 1.64}}, "at the bound that is rich in Si": {"between the sites": {"r²SCAN": 0.0, "PBEsol": 0.0, "RPBE": 0.0}, "beside a vacancy on the Ti site 4d": {"r²SCAN": 4.94, "PBEsol": 5.1, "RPBE": 4.46}, "bound to a vacancy on the Ti site 6g": {"r²SCAN": 2.35, "PBEsol": 2.61, "RPBE": 2.17}, "off the middle of the Si site": {"r²SCAN": 4.57, "PBEsol": 4.44, "RPBE": 4.03}}, "halfway between those": {"between the sites": {"r²SCAN": 0.0, "PBEsol": 0.0, "RPBE": 0.0}, "beside a vacancy on the Ti site 4d": {"r²SCAN": 5.73, "PBEsol": 5.81, "RPBE": 5.17}, "bound to a vacancy on the Ti site 6g": {"r²SCAN": 3.14, "PBEsol": 3.32, "RPBE": 2.88}, "off the middle of the Si site": {"r²SCAN": 3.26, "PBEsol": 3.25, "RPBE": 2.84}}}, "series": ["The resistivity of O between the sites in conductors for wiring (those whose own defects typically add over 60 µΩ·cm per at.%)", "The resistivity of foreign atoms between the sites of Ti5Si3", "The resistivity of O in place of an atom in conductors for wiring (those whose own defects typically add over 60 µΩ·cm per at.%)", "The resistivity of foreign atoms on the Ti site 4d of Ti5Si3", "The resistivity of foreign atoms on the Ti site 6g of Ti5Si3", "The resistivity of foreign atoms on the Si site of Ti5Si3", "The resistivity of O paired with a vacancy or a displaced atom in conductors for wiring (those whose own defects typically add over 60 µΩ·cm per at.%)"], "structures, in r²SCAN": {"crystal": {"primitive vectors, Å": [[0.0, 0.0, 5.1154], [7.4436, 0.0, 0.0], [-3.7218, 6.4464, 0.0]], "atoms, Å": ["Ti 0 4.2976 2.5577", "Ti 3.7218 2.1488 0", "Ti 3.7218 2.1488 2.5577", "Ti 0 4.2976 0", "Ti 1.8619 0 3.8366", "Ti 0.9309 1.6124 1.2788", "Ti -2.7909 4.8339 1.2788", "Ti -0.9309 1.6124 3.8366", "Ti 2.7909 4.8339 3.8366", "Ti 5.5818 0 1.2788", "Si 4.5266 0 3.8366", "Si 2.2633 3.9202 1.2788", "Si -1.4585 2.5262 1.2788", "Si -2.2633 3.9202 3.8366", "Si 1.4585 2.5262 3.8366", "Si 2.917 0 1.2788"], "supercell, in primitive vectors": [[0, 2, 0], [0, 0, 2], [3, 0, 0]]}, "O between the sites": {"place in the crystal, Å": [0.0, 0.0, 0.0], "nearest atoms, from there": ["O 0 0 0", "Ti 0.9 1.559 1.243", "Ti 0.9 -1.559 1.243", "Ti -1.8 0 1.243", "Ti 1.8 0 -1.243", "Ti -0.9 1.559 -1.243", "Ti -0.9 -1.559 -1.243", "Si -1.48 2.564 1.315", "Si 2.96 0 1.315", "Si -1.48 -2.564 1.315", "Si 1.48 2.564 -1.315", "Si 1.48 -2.564 -1.315", "Si -2.96 0 -1.315", "Ti 1.858 0 3.834", "Ti -0.929 1.609 3.834", "Ti -0.929 -1.609 3.834", "Ti 0.929 1.609 -3.834", "Ti 0.929 -1.609 -3.834", "Ti -1.858 0 -3.834", "Ti 3.702 2.138 0", "Ti 0 4.275 0", "Ti 3.702 -2.138 0", "Ti -3.702 2.138 0", "Ti 0 -4.275 0", "Ti -3.702 -2.138 0"]}, "O beside a vacancy on the Ti site 4d": {"place in the crystal, Å": [0.0, 4.298, 2.558], "nearest atoms, from there": ["O 0.939 0.83 0.596", "Ti 0.085 0.022 2.294", "Ti -0.048 0.001 -2.406", "Si -1.46 -1.759 -1.212", "Si -2.246 -0.38 1.246", "Si -0.87 2.179 -1.284", "Si 1.477 -1.899 1.274", "Si 2.284 -0.473 -1.414", "Si 0.821 2.351 1.38", "Ti 1.756 2.072 -1.136", "Ti 0.926 -2.707 -1.255", "Ti -0.923 -2.713 1.285", "Ti -2.816 0.543 -1.287", "Ti 2.822 0.544 1.302", "Ti -1.977 2.197 1.283", "Ti 3.706 -2.133 -0.01", "Ti -3.719 -2.147 0.002", "Ti -0.031 4.297 0.005", "Si -0.783 2.128 3.758", "Si 0.792 2.131 -3.763", "Si 1.462 -1.747 -3.761", "Si -1.436 -1.741 3.782", "Si 2.251 -0.367 3.786", "Si -2.256 -0.368 -3.832", "Ti -0.929 -2.677 -3.818", "Ti -2.786 0.539 3.823", "Ti 0.938 -2.681 3.831"]}, "O bound to a vacancy on the Ti site 6g": {"place in the crystal, Å": [1.862, 0.0, 3.837], "nearest atoms, from there": ["O -2.01 0 1.402", "Si -0.366 2.487 -0.029", "Si -0.366 -2.487 -0.029", "Si 2.751 0 0.001", "Si 1.075 0 -2.693", "Si 1.096 0 2.705", "Ti 1.844 2.083 1.294", "Ti 1.844 -2.083 1.294", "Ti 1.858 2.083 -1.298", "Ti 1.858 -2.083 -1.298", "Ti -0.991 1.505 2.507", "Ti -0.991 -1.505 2.507", "Ti -2.765 1.521 0.057", "Ti -2.765 -1.521 0.057", "Ti -0.942 1.587 -2.594", "Ti -0.942 -1.587 -2.594", "Ti -3.709 0 2.56", "Ti 3.729 0 -2.541", "Ti 3.733 0 2.536", "Ti -3.72 0 -2.558", "Si 0.394 3.889 2.561", "Si 0.394 -3.889 2.561", "Si 0.404 3.904 -2.553", "Si 0.404 -3.904 -2.553"]}, "O off the middle of the Si site": {"place in the crystal, Å": [4.527, 0.0, 3.837], "nearest atoms, from there": ["O 0.897 0 0.569", "Ti -0.768 2.017 1.245", "Ti -0.768 -2.017 1.245", "Ti 1.975 -1.562 0.061", "Ti 1.975 1.562 0.061", "Ti -0.852 2.126 -1.3", "Ti -0.852 -2.126 -1.3", "Ti 1.117 0 2.562", "Ti -2.808 0 -0.018", "Ti 1.025 0 -2.705", "Si -1.635 0 -2.52", "Si -1.653 0 2.599", "Si 1.45 -2.504 -2.496", "Si 1.45 2.504 -2.496", "Si 1.474 -2.541 2.573", "Si 1.474 2.541 2.573", "Si 0.655 -3.861 -0.002", "Si 0.655 3.861 -0.002", "Si -3.06 2.528 0.029", "Si -3.06 -2.528 0.029", "Ti -0.793 2.142 3.807", "Ti -0.793 -2.142 3.807", "Ti -0.799 2.139 -3.836", "Ti -0.799 -2.139 -3.836", "Ti -3.611 1.615 2.563", "Ti -3.611 -1.615 2.563"]}, "O at a vacancy of Si, near Si on the Ti site 4d": {"place of the site that lost its atom, Å": [0.0, 4.298, 2.558], "nearest atoms, from there": ["Si -0.043 -0.099 0.03", "Ti 0.178 -0.029 -2.419", "Ti 0.006 -0.009 2.498", "Si 0.807 2.145 1.262", "Si -0.758 2.145 -1.314", "Si 1.458 -1.808 1.267", "Si -1.476 -1.774 -1.311", "Si -2.285 -0.396 1.302", "Ti -2.782 0.542 -1.255", "Ti -1.851 2.143 1.264", "Ti 2.766 0.482 1.371", "Ti -0.951 -2.707 1.285", "Ti 1.903 2.134 -1.334", "Ti 0.88 -2.779 -1.259", "O 2.688 0.418 -1.838", "Ti 0.005 4.252 -0.007", "Ti -3.699 -2.138 0.002", "Ti 3.69 -2.192 0.026", "Si -2.211 -0.379 -3.762", "Si -0.8 2.136 3.825", "Si -1.456 -1.77 3.823", "Si 0.792 2.164 -3.837", "Si 1.438 -1.798 -3.847", "Si 2.252 -0.386 3.867", "Ti 1.857 2.134 3.806", "Ti 0.931 -2.682 3.809", "Ti 2.816 0.586 -3.836", "Ti 4.593 0.553 -1.339", "Ti 3.636 -2.06 -2.517", "Si 5.197 -0.371 -3.847"]}}, "run_times": ["r²SCAN relaxation of the perfect crystal in our DFT code (16 atoms): 30 s on 8 vCPUs (AMD EPYC).", "r²SCAN relaxations from several starts, without symmetry, in our DFT code, 5 runs (96 to 97 atoms): 1,123 to 10,771 s each on 16 vCPUs (AMD EPYC, AMD EPYC 9R45, Intel Xeon, Intel Xeon 6975P-C).", "r²SCAN search for lower electronic states in our DFT code, 3 runs (96 to 97 atoms): 1,036 to 6,493 s each on 16 vCPUs (Intel Xeon, Intel Xeon 6975P-C).", "PBEsol stresses of the perfect crystal, for its volume, in our DFT code (16 atoms): 74 s on 8 vCPUs (AMD EPYC).", "PBEsol search for lower electronic states in our DFT code, 3 runs (96 to 97 atoms): 638 to 1,295 s each on 16 vCPUs (AMD EPYC 9755, Intel Xeon, Intel Xeon Platinum 8488C).", "RPBE stresses of the perfect crystal, for its volume, in our DFT code (16 atoms): 69 s on 8 vCPUs (AMD EPYC).", "RPBE search for lower electronic states in our DFT code, 3 runs (96 to 97 atoms): 243 to 1,164 s each on 16 vCPUs (AMD EPYC, Intel Xeon 6975P-C, Intel Xeon Platinum 8488C).", "r²SCAN relaxation in our DFT code, 3 runs (192 to 193 atoms): 327 to 674 s each on 16 vCPUs (Intel Xeon, Intel Xeon 6975P-C).", "r²SCAN residual resistivity in our DFT code, 13 runs (96 to 193 atoms): 286 to 1,066 s each on 16 vCPUs (AMD EPYC, AMD EPYC 9755, Intel Xeon, Intel Xeon 6975P-C).", "PBEsol residual resistivity in our DFT code, 5 runs (192 to 193 atoms): 441 to 723 s each on 16 vCPUs (AMD EPYC, AMD EPYC 9755, Intel Xeon, Intel Xeon 6975P-C).", "RPBE residual resistivity in our DFT code, 5 runs (192 to 193 atoms): 375 to 905 s each on 16 vCPUs (AMD EPYC, Intel Xeon).", "LAK stresses of the perfect crystal, for its volume, in our DFT code (16 atoms): 56 s on 8 vCPUs (AMD EPYC).", "LAK residual resistivity in our DFT code, 3 runs (192 to 193 atoms): 279 to 1,090 s each on 16 vCPUs (AMD EPYC, AMD EPYC 9755, Intel Xeon).", "r²SCAN single point on the perfect supercell in our DFT code, 2 runs (96 to 192 atoms): 39 to 45 s each on 16 vCPUs (AMD EPYC).", "PBEsol single point on the perfect supercell in our DFT code (192 atoms): 77 s on 16 vCPUs (Intel Xeon).", "RPBE single point on the perfect supercell in our DFT code (192 atoms): 50 s on 16 vCPUs (AMD EPYC).", "r²SCAN stresses of the perfect crystal, for its volume, in our DFT code (16 atoms): 64 s on 8 vCPUs (AMD EPYC).", "r²SCAN search for lower electronic states in our DFT code, in which at least one calculation stopped for want of memory, 2 runs: 360 to 414 s each on 16 vCPUs (AMD EPYC, Intel Xeon).", "r²SCAN search for lower electronic states in our DFT code, 2 runs (96 atoms): 82 to 93 s each on one H100.", "PBEsol search for lower electronic states in our DFT code, in which at least one calculation stopped for want of memory, 2 runs: 248 to 341 s each on 16 vCPUs (AMD EPYC, Intel Xeon).", "PBEsol search for lower electronic states in our DFT code, 2 runs (96 atoms): 28 to 33 s each on one H100.", "RPBE search for lower electronic states in our DFT code, in which at least one calculation stopped for want of memory, 2 runs: 187 to 359 s each on 16 vCPUs (AMD EPYC, AMD EPYC 9755).", "RPBE search for lower electronic states in our DFT code, 2 runs (96 atoms): 34 to 36 s each on one H100.", "r²SCAN relaxation in our DFT code, in which at least one calculation stopped for want of memory, 2 runs: 189 to 202 s each on 16 vCPUs (AMD EPYC).", "r²SCAN relaxation in our DFT code, 2 runs (192 atoms): 33 to 44 s each on one H100.", "LAK residual resistivity in our DFT code, in which at least one calculation stopped for want of memory, 2 runs: 424 to 838 s each on 16 vCPUs (AMD EPYC, Intel Xeon).", "LAK residual resistivity in our DFT code, 2 runs (192 atoms): 35 to 39 s each on one H100."]}